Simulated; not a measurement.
{"formula": "Ca2MnV2O8·2H2O", "space_group": "P-1", "property": "relaxed structure and formation energy", "method": {"name": "r²SCAN+U (U = 1.7 eV on Mn and 1 eV on V)", "program": "dft", "known_error": "On oxides and halides with a U in our tests, it missed measured formation enthalpies by 0.03 eV per atom and volumes by 1% on average. Its competing phases and elements may have used any of our builds. Put on one zero, their energies agreed within 0.13 meV per atom in nine of ten, but about one magnetic run in fifty ended in another state."}, "notes": ["A learned potential took the relaxation's first steps, and DFT finished it. No distortion of lower symmetry was looked for, except any that an order of spins or orbitals brings, so the crystal may be unstable against one.", "The hull is built from a list of measured and predicted phases of these elements, in the same method. Most of those were relaxed by a learned potential and then loosely by DFT, which in a few left the potential's cell as it was.", "The energies of the metals with a U, and of O₂, F₂ and Cl₂, each have a shift that is fitted to measured formation enthalpies.", "The formation energy leaves out zero-point energy, which matters with so much hydrogen.", "A label such as O1 counts that element's sites, in the structure's order.", "Our list of phases has no other structure of this formula, so none was compared.", "In our tests on oxides of divalent Mn or Ni, the gap in r²SCAN with a U was mostly too narrow, by up to 1.8 eV.", "r²SCAN+U can choose the wrong magnetic order, or give one to a crystal that really has none."], "caution": "Some of these results are doubtful; see the notes after them.", "values": {"formation_energy_eV_per_atom": -2.274, "energy_above_hull_meV_per_atom": 0, "band_gap_eV": 2.44, "gap_is_direct": false, "least_direct_gap_eV": 2.59, "density_g_per_cm3": 3.22, "volume_Å3_per_atom": 10.89, "magnetic_order": "ferromagnetic", "kind_of_order_is_decided_in_this_method": false, "net_moment_μB_per_formula_unit": 5.0, "dimensions_of_bonding": 3, "is_polar": false, "nearest_neighbours_Å": {"O–H": 0.98, "V–O": 1.68, "Mn–O": 2.1, "Ca–O": 2.34}, "neighbours": {"Ca": "8 O (7 at 2.34 to 2.51 and 1 at 3.03 Å)", "Mn": "6 O (2 at 2.10, 2 at 2.21 and 2 at 2.22 Å) [MnO₆ octahedron, angles 84 to 96°]", "V": "4 O at 1.68 to 1.74 Å [VO₄ tetrahedron, angles 102 to 113°]", "O1": "2 H at 0.98 and 1.00 Å (106° apart), 1 Mn at 2.22 Å and 1 Ca at 2.47 Å", "O2": "1 V at 1.74 Å, 1 Mn at 2.21 Å and 2 Ca at 2.46 and 2.50 Å", "O3": "1 V at 1.71 Å and 2 Ca at 2.42 and 2.51 Å", "O4": "1 V at 1.72 Å, 1 Mn at 2.10 Å (V–O–Mn 130°) and 2 Ca at 2.42 and 3.03 Å", "O5": "1 H at 1.65 Å (bonded to another atom), 1 V at 1.68 Å and 1 Ca at 2.34 Å", "H1": "1 O at 0.98 Å, facing 1 O at 1.84 Å (O–H···O 160°)", "H2": "1 O at 1.00 Å, facing 1 O at 1.65 Å (O–H···O 165°)"}, "shortest_distances_of_other_pairs_Å": {"Ca–V": 3.15, "Mn–V": 3.46, "Ca–Mn": 3.49, "V–V": 3.89, "Ca–Ca": 3.97}, "lowest_mixture_of_other_formulas": [{"formula": "Ca2V2O7", "space_group": "P-1", "share_of_atoms": 0.289, "formation_energy_eV_per_atom": -2.925, "structure_is_from": "the Materials Project"}, {"formula": "Mn5V2O8(OH)4", "space_group": "C2/m", "share_of_atoms": 0.242, "formation_energy_eV_per_atom": -1.961, "structure_is_from": "the Materials Project"}, {"formula": "H2O", "space_group": "Cmc2_1", "share_of_atoms": 0.237, "formation_energy_eV_per_atom": -1.094, "structure_is_from": "the Materials Project"}, {"formula": "Ca5V3O12(OH)", "space_group": "P6_3", "share_of_atoms": 0.232, "formation_energy_eV_per_atom": -2.954, "structure_is_by_analogy": true}], "energy_above_that_mixture_meV_per_atom": -10}, "structure": {"cell": {"a": 5.736, "b": 5.809, "c": 6.781, "alpha": 90.63, "beta": 75.35, "gamma": 72.05}, "sites": [["Ca", "2i", 0.3167, 0.4112, 0.7617], ["Mn", "1a", 0, 0, 0], ["V", "2i", 0.3526, 0.247, 0.2319], ["O", "2i", 0.0727, 0.148, 0.6976], ["O", "2i", 0.1161, 0.3, 0.104], ["O", "2i", 0.2953, 0.4795, 0.4137], ["O", "2i", 0.3686, 0.7497, 0.9364], ["O", "2i", 0.3893, 0.9794, 0.3343], ["H", "2i", 0.0776, 0.7476, 0.3399], ["H", "2i", 0.1933, 0.0577, 0.5668]], "relaxed_in": "r²SCAN+U (U = 1.7 eV on Mn and 1 eV on V)", "before_relaxation": {"source": "a calculated one from the Open Quantum Materials Database", "space_group": "P-1", "cell": {"a": 5.663, "b": 5.784, "c": 6.645, "alpha": 89.77, "beta": 76.17, "gamma": 71.74}, "sites": [["Ca", "2i", 0.3258, 0.4079, 0.7671], ["Mn", "1a", 0, 0, 0], ["V", "2i", 0.3449, 0.2461, 0.2358], ["O", "2i", 0.07, 0.156, 0.6998], ["O", "2i", 0.0981, 0.303, 0.1081], ["O", "2i", 0.2939, 0.4844, 0.4165], ["O", "2i", 0.3784, 0.751, 0.9455], ["O", "2i", 0.3827, 0.9741, 0.3444], ["H", "2i", 0.0806, 0.7296, 0.3428], ["H", "2i", 0.1902, 0.0603, 0.5669]]}}, "notes_on_the_results": {"notes": ["The lowest orders that were compared lie within 1 meV per magnetic atom of each other, so in this method the crystal would order only below about 10 K, if at all, unless other pairs of spins couple more strongly.", "Through its 8 O, Ca shares edges with 3 Ca, 2 Mn and 2 V, and corners with 1 Mn and 3 V. Through its 6 O, Mn shares edges with 4 Ca, and corners with 2 Ca and 4 V. Through its 4 O, V shares edges with 2 Ca, and corners with 3 Ca and 2 Mn.", "The formation energy is relative to fcc Ca, Mn's fitted energy, V's fitted energy, O₂'s fitted energy and H₂ molecules.", "The magnetic order is undecided, since the lowest states are too close to rank with confidence.", "Occupations of the d shells' natural orbitals, out of 1 for each spin, with U = 1.7 eV on Mn and 1 eV on V: Mn, majority 1.00, 0.99 × 3, 0.97 and minority 0.10, 0.08, 0.03, 0.02 × 2; V, majority 0.36 × 3, 0.30, 0.29 and minority 0.36, 0.35, 0.34, 0.29, 0.27.", "The band gap is indirect, from the zone-boundary point k = (0.5, 0, 0) to Γ. Both edges of the gap belong to the majority spin. The least direct gap within one spin lies at a point near k = (−0.41, 0.22, 0.06). Here k is in the reciprocal axes of the conventional cell."]}, "run_times": {"relaxation_and_ground_state": ["The learned potential PET-OMat, first guess at the structure, which DFT may not use (19 atoms): 14 s on 4 vCPUs (AMD EPYC).", "r²SCAN+U single point, 14 runs (spin-polarised): from 6 s (38 atoms, 18 k-points, light settings) to 1.9 min (38 atoms, 120 k-points) on 16 vCPUs, summing to 6.0 min.", "r²SCAN+U single point, 3 runs (19 atoms, 36 k-points, spin-polarised, light settings): 17 to 33 s each on 4 vCPUs (Intel Xeon), summing to 67 s.", "r²SCAN+U relaxation (19 atoms, 48 k-points, spin-polarised, 7 steps): 20 s on 16 vCPUs (Intel Xeon).", "r²SCAN+U single point with band energies, 3 runs (19 atoms, 240 k-points, spin-polarised): from 30 s (bands at 30 k-points) to 51 s (bands at 175 k-points) on 16 vCPUs (Intel Xeon), summing to 1.9 min.", "Together these used 2.3 vCPU-hours."]}}